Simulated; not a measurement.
{"property": "migration barrier of a dopant or an impurity", "host": "CaF2", "host_structure": "fluorite-type", "guest": "V", "defect": "interstitial V", "charge": 3, "unpaired_electrons": 2, "choice_of_charge": "A rough first look in r²SCAN tried the charges +5, +4, +3 and +2. This one was taken as the lowest of those over part of the gap. It needn't be the stable one at a given Fermi level.", "definition": "The highest point of the lowest path that was found on which the guest can travel without end in at least one direction, counted from the defect's lowest form (a form is a relaxed local minimum), at a fixed charge and spin. As for diffusion in equilibrium, the path needn't pass through that form, though a guest that starts there has to get out of it first. The guest may take a host atom's site while that atom stays beside it (within 3.3 Å for the lowest form, unless the path has a lower one, and about 4.7 Å on the way, or 0.3 Å more in the larger cell). It leaves out the energy to form the defect, and any trapping at others.", "method": "Plane-wave PAW DFT in our DFT code, on the host's r²SCAN lattice, with the supercell fixed and all atoms free. Forms were relaxed from many starts and joined by climbing-image elastic bands, in r²SCAN at 420 eV, in 81 sites with one mean-value k-point. The search then went on from its low forms and hops in 324 sites with the Γ point. In all it took 141 relaxations and 99 bands in r²SCAN. r²SCAN's barrier is from single points on the deciding structures, at 520 eV with one mean-value k-point. HSE06's adds to each of those the change from r²SCAN to HSE06 in the 81-site cell, where both relaxed the forms and the bands. HSE06 had no search of its own. The number of unpaired electrons was held, and a path on which it changes could be lower. A charged cell has a uniform background, and no correction, which would nearly cancel in a barrier. There is no zero-point, thermal, spin–orbit or added dispersion term.", "known_errors": "Against measured barriers of interstitials, r²SCAN missed 13 in covalent semiconductors, mostly silicon, by 0.11 eV on average (at worst 0.75 too low); 5 of H, Li and He in TiO₂, SnO₂ and In₂O₃ by 0.42 eV on average (at worst 1.15 too low); and 10 loosely measured ones, most in nitrides, by 0.43 eV on average (at worst 1.15 too low). HSE06 did about as well. None was of a halogen or in HfO₂, ZrO₂ or Al₂O₃, and a measured barrier can include trapping or be along a harder direction. The search can miss a lower form or path. A second one, with other random starts and twice the effort, moved 3 of 97 barriers by over 0.1 eV. VASP, on the same structures, came within 0.02 eV of 18 r²SCAN barriers of closed-shell defects in hosts with a gap, on average, and 0.11 at worst.", "doubts": ["Some of these results are doubtful; see the notes after them."], "migration_barrier_eV": {"r2SCAN": 2.33, "HSE06": 2.25}, "r2SCAN_barrier_is_for_travel": "in all three dimensions", "directions": {"about": "These are r²SCAN's as relaxed, and those by extent count from form A. Directions and planes are in the conventional cell, and stand for their equivalents, which together may span more dimensions than one path does. All but the lowest had a lighter search, and so are upper bounds.", "r2SCAN_barriers_by_extent_of_travel_eV": {"in all three dimensions": 2.33}}, "path": {"about": "Structures and energies here are r²SCAN's as relaxed, before the final single points, and energies count from form A. A letter stands for all of a form's copies by symmetry, and a hop may be taken either way. Up to five of the lowest forms are listed, with those on the path. Other atoms than those named may lie well off their sites.", "forms": {"A": {"r2SCAN_energy_eV": 0.0, "is": "V between the sites. Nearest to the guest are 8 F at 2.06 to 2.07 Å."}, "B": {"r2SCAN_energy_eV": 0.36, "is": "V 0.5 Å from a site of Ca, with a displaced Ca atom 3.1 Å from it. Nearest to the guest are 6 F at 1.91 to 1.99 Å."}, "C": {"r2SCAN_energy_eV": 1.17, "is": "V between the sites, with a displaced Ca atom 3.6 Å from it. Nearest to the guest are 6 F at 1.91 to 2.00 Å."}, "D": {"r2SCAN_energy_eV": 1.48, "is": "V between the sites, with a displaced Ca atom 4.0 Å from it. Nearest to the guest are 6 F at 1.84 to 2.02 Å."}, "E": {"r2SCAN_energy_eV": 1.69, "is": "V between the sites, with a displaced F atom 1.8 Å from it, and a host atom on another element's site. Nearest to the guest are 6 F at 1.83 to 2.03 Å."}, "F": {"r2SCAN_energy_eV": 2.0, "is": "V 0.7 Å from a site of Ca, with a displaced Ca atom 3.1 Å from it. Nearest to the guest are 7 F at 1.95 to 2.21 Å."}, "G": {"r2SCAN_energy_eV": 2.07, "is": "V 0.7 Å from a site of Ca, with a displaced Ca atom 3.1 Å from it. Nearest to the guest are 7 F at 1.96 to 2.11 Å."}}, "hops": [{"hop": 1, "between": ["A", "D"], "largest_moves": "Ca by 2.0 Å and V by 1.1 Å", "r2SCAN_energies_along_it_eV": [0.0, 0.23, 0.58, 0.93, 1.35, 1.48, 1.48]}, {"hop": 2, "between": ["D", "C"], "largest_moves": "F by 1.2 Å, F by 1.1 Å and V by 0.7 Å", "r2SCAN_energies_along_it_eV": [1.48, 1.61, 1.85, 1.67, 1.6, 1.5, 1.23, 1.17]}, {"hop": 3, "between": ["C", "B"], "largest_moves": "F by 1.5 Å and V by 0.5 Å", "r2SCAN_energies_along_it_eV": [1.17, 1.19, 1.39, 0.92, 0.44, 0.36]}, {"hop": 4, "between": ["E", "B"], "largest_moves": "Ca by 2.4 Å, F by 2.4 Å, F by 1.8 Å and V by 1.1 Å", "r2SCAN_energies_along_it_eV": [1.69, 1.67, 1.85, 2.16, 2.33, 2.22, 1.72, 1.33, 0.56, 0.36], "is_the_highest": true, "its_moments_or_occupations_change_on_the_way": true}], "a_sequence_of_hops_that_repeats": [1, 2, 3, 4, 4, 3, 2, 1], "at_the_highest_saddle": "Nearest to the guest are 6 F at 1.87 to 2.05 Å."}, "r2SCAN_as_relaxed_by_sites_in_the_supercell_eV": {"81": 2.77, "324": 2.33, "81, for the larger cell's form and saddle": 2.77}, "structures": {"about": "The cells are the host's r²SCAN ones. The atoms are those within 4.5 Å of the guest, in Å from it, as r²SCAN relaxed them. The saddle needn't lie beside the lowest form.", "space_group": "Fm-3m (225)", "conventional_cell_ang": [[5.439, 0.0, 0.0], [0.0, 5.439, 0.0], [0.0, 0.0, 5.439]], "supercell_ang": [[0.0, 0.0, 16.316], [16.316, 0.0, 0.0], [0.0, 16.316, 0.0]], "lowest_form": ["V 0.00 0.00 0.00", "F -1.19 1.19 -1.19", "F 1.19 1.19 1.19", "F -1.19 -1.19 1.19", "F -1.19 1.19 1.19", "F -1.19 -1.19 -1.19", "F 1.19 -1.19 -1.19", "F 1.19 1.19 -1.19", "F 1.19 -1.19 1.19", "Ca 0.00 3.00 0.00", "Ca -3.00 0.00 0.00", "Ca 0.00 0.00 3.00", "Ca 0.00 0.00 -3.00", "Ca 0.00 -3.00 0.00", "Ca 3.00 0.00 0.00", "F -4.05 1.38 1.38", "F -4.05 1.38 -1.38", "F -1.38 1.38 -4.05", "F -4.05 -1.39 1.38", "F -1.38 4.05 -1.38", "F -1.38 4.05 1.38", "F -1.38 -1.39 -4.05", "F -4.05 -1.39 -1.38", "F -1.38 1.38 4.05", "F 1.39 4.05 1.38", "F -1.38 -4.05 1.38", "F 1.39 1.38 4.05", "F -1.38 -1.39 4.05", "F 1.39 1.38 -4.05", "F 1.39 4.05 -1.38", "F 4.05 1.38 1.38", "F -1.38 -4.05 -1.38", "F 1.39 -1.39 -4.05", "F 1.39 -4.05 1.38", "F 4.05 1.38 -1.38", "F 1.39 -1.39 4.05", "F 1.39 -4.05 -1.38", "F 4.05 -1.38 1.38", "F 4.05 -1.39 -1.38"], "highest_saddle": ["V 0.00 0.00 0.00", "F 1.77 0.61 0.05", "F 0.79 -1.08 -1.38", "F 0.68 -1.15 1.41", "F -0.14 1.50 -1.28", "F -1.55 0.13 1.28", "F -1.62 -0.75 -1.00", "F 0.27 1.87 1.43", "Ca -1.59 2.22 0.35", "Ca 2.22 -2.37 0.04", "Ca 2.12 0.47 -2.73", "Ca 2.15 0.48 2.77", "Ca -0.67 -2.28 -2.76", "F -2.56 2.24 -1.57", "Ca -0.58 -2.35 2.89", "F 3.47 -0.91 -1.36", "Ca 2.11 3.21 0.10", "F 3.45 -0.92 1.43", "F 0.71 -3.64 -1.32", "F 0.73 -3.68 1.42", "Ca -3.42 -2.22 -0.06", "F 3.33 1.94 -1.40", "F -2.00 -3.32 1.38", "F 0.67 -0.84 -4.04", "F 3.45 1.90 1.46", "F 0.73 -0.84 4.07", "F -2.04 -3.51 -1.35", "F -3.68 1.94 1.15", "F 0.42 4.19 -1.14", "Ca -0.81 3.27 -2.85", "F 0.67 1.89 -3.94", "Ca -3.41 0.46 2.86"]}, "notes_on_the_results": {"doubts": ["r²SCAN's barrier changed by -0.44 eV from the smaller supercell to the larger, so it may not be converged in the cell's size."]}, "warnings_in_any_run_including_those_set_aside": {"cutoff_below_recommended": "The cutoff of 420 eV is below the recommended 500 eV.", "changed_orbitals": "An atom's p, d or f electrons moved to other orbitals or atoms between two SCF runs.", "changed_spin": "The magnetic moment of an atom or the cell changed by 0.2 Bohr magnetons between two SCF runs.", "neb_electronic_states": "The barrier may be based on energies from two different electronic states.", "neb_end_point": "The first end point is at least 0.056 eV higher than another geometry on the same side of the energy maximum, so the barrier from this end point is underestimated."}, "run_times": ["a first look at one charge, with several r²SCAN relaxations side by side, in our DFT code (82 atoms): 326 s on 16 vCPUs (AMD EPYC).", "a stretch of the search, which is many r²SCAN relaxations and elastic bands, in our DFT code, 4 runs (82 atoms): 4,685 to 6,657 s each on 16 vCPUs (AMD EPYC).", "r²SCAN single point, in our DFT code, 4 runs (82 atoms): 13 to 26 s each on 16 vCPUs (AMD EPYC, Intel Xeon).", "a stretch of the search, which is many r²SCAN relaxations and elastic bands, in our DFT code, 3 runs (325 atoms): 4,282 to 7,270 s each on 32 vCPUs (AMD EPYC).", "r²SCAN single point, at the higher cutoff and on the finer mesh, in our DFT code, 3 runs (325 atoms): 324 to 470 s each on 16 vCPUs (AMD EPYC).", "relaxations in r²SCAN and then in HSE06, in our DFT code (82 atoms): 166 s on 16 vCPUs (AMD EPYC).", "elastic bands in r²SCAN and then in HSE06, with their ends' relaxations, in our DFT code, 2 runs (82 atoms): 1,145 to 1,575 s each on 16 vCPUs (AMD EPYC).", "HSE06 single point, in our DFT code (82 atoms): 111 s on 16 vCPUs (AMD EPYC)."]}